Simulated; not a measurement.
{"material": "amorphous SiO₂/largely crystalline HfO₂ with an oxide layer of 75% Sc and 25% V", "family": "dipole layers between amorphous silica and largely crystalline hafnia", "design": {"dopant": "V", "codopant": "Sc", "share": 75}, "added_cations_1e14_per_cm2": {"Sc": 5.44, "V": 1.81}, "method": "Learned potentials made this structure. NEP89 quenched the two films, and PET-MAD relaxed them, and then, with every mass set to 25 u, melted the middle of the stack at 5000 K, held it at 3200 K for 4.5 ps, cooled it to 1400 K in 9 ps and then to 100 K, and relaxed it. r²SCAN at 500 eV (PAW, Γ point, dipole correction) then relaxed it for up to 12 steps, towards 0.12 eV/Å. Atoms tagged 0 stayed where the potentials put them, and those tagged 2 moved as one body. The undoped stacks' and crystalline oxides' values were calculated beforehand in the DFT code, with the same PAW files. A threshold shift is the vacuum step of a blank, which is the same stack with a layer of HfO₂, less this stack's.", "check_against_measurements": "This method missed its check: for six elements, differences between mean shifts were 0.32 V off, where 0.25 was allowed and predicting no change gives 0.44. That supports a large change's direction, and not its size. The other quantities are unchecked. Measured with Sc alone, in other stacks: −0.05 V for a whole film of its oxide, with fixed charge taken out (Adachi et al., ECS Transactions 11(4), 157, 2007). No measured shift was compared for V.", "limits": "There is no silicon channel, gate metal or fixed charge, and the layer was put at the interface by hand. The potentials have no explicit long-range electrostatics. PET-MAD's energies favour large dipoles more than r²SCAN's do, so it probably exaggerates differences between layers. The slab's free faces can set its gap. The melt's height is fixed by an assumed volume for each oxide, which the added thickness mostly repeats.", "note": "This is one small glass. Its step scatters from glass to glass by 0.6 to 1.2 V, depending on the layer, so only the mean of many is a prediction. A state's shares are as the DFT code divides it among the atoms, and another division would give other shares.", "zero_of_the_shifts": "The blank only adds HfO₂ to HfO₂, which should shift nothing, yet its vacuum step lies 0.26 ± 0.05 V from that of the stack with no layer, for an unknown cause. So the zero of these shifts is unsure by about that much, and those from the blank were mostly more negative than the measured ones. This layer's mean shift is negative from the blank and positive from the stack with no layer, so the calculation doesn't show which way it moves a threshold.", "threshold_shift_of_all_cells_V": {"mean": -0.195, "standard_error": 0.083, "cells": 126, "mean_from_the_stack_with_no_layer": 0.074}, "r2SCAN": {"vacuum_step_hafnia_less_silica_eV": -2.328, "slab_gap_eV": 2.082, "highest_filled_state_shares": {"Si": 0.04, "O": 0.94, "Hf": 0.02, "V": 0.0, "Sc": 0.0}, "lowest_empty_state_shares": {"Si": 0.0, "O": 0.23, "Hf": 0.01, "V": 0.72, "Sc": 0.04}, "threshold_shift_V": 0.935, "largest_force_left_eV_per_angstrom": 0.114, "dopants": {"Sc": {"effective_coordination_number": 5.28, "oxygen_bond_angstrom": 2.089, "share_of_its_oxygens_on_Si": 0.0, "share_of_its_oxygens_on_Hf": 0.84}, "V": {"effective_coordination_number": 3.71, "oxygen_bond_angstrom": 1.719, "share_of_its_oxygens_on_Si": 0.0, "share_of_its_oxygens_on_Hf": 0.38}}, "Si_O_Si_bridges": 48, "oxygens_on_one_Si": 1, "O_O_bonds": 0}, "structure_from_the_learned_potentials": {"cell_angstrom": [10.5, 10.5, 29.0], "elements": "Si O O O O O O O O O Si Si O Si O O O O O Si O O Si Si Si O O Si O O O O O Si Si Si Si O O O Si O Si O O Si O Si O O O O O O O Si Si O O Si O Si Si O O Si O O O O O Si Hf Hf O Hf Hf O O O Hf O Hf O O O O O O O O O O O Hf Hf O O O O O O O O O O O Hf O O O Hf O Hf Hf O Hf O O Hf O Hf Hf O O Hf O O Hf O O Hf Hf O Hf O O O Hf O Hf O O Hf V O O O Sc O Sc Sc O Sc O Sc O O O Sc O O V O O O", "tags": "0100100000001111101000011001101000111101010101101010101100100110000111101112121222122222222111221122211212211212121112121222111221112121111212211111111111111111111111", "positions_angstrom": [[1.001, 0.464, 6.21], [0.787, 9.257, 9.928], [0.733, 9.462, 5.584], [10.414, 1.648, 5.869], [2.75, 8.824, 11.735], [9.079, 9.995, 8.548], [3.467, 5.588, 7.423], [7.79, 6.24, 5.222], [2.524, 7.428, 5.597], [0.857, 7.606, 7.535], [3.625, 1.691, 6.674], [9.263, 5.832, 5.805], [9.264, 1.884, 12.286], [4.202, 9.493, 11.532], [10.383, 9.142, 16.604], [7.591, 4.013, 12.168], [7.26, 6.562, 11.684], [1.061, 4.887, 7.772], [0.676, 10.486, 12.21], [0.24, 6.236, 8.165], [2.949, 3.075, 7.161], [9.174, 3.035, 7.902], [0.988, 7.881, 5.933], [8.135, 5.248, 11.253], [2.426, 3.729, 11.207], [4.939, 6.402, 5.274], [7.831, 2.153, 5.844], [0.178, 1.435, 11.581], [0.281, 6.378, 9.74], [4.55, 7.909, 7.355], [4.88, 1.754, 10.304], [6.599, 3.22, 7.902], [0.977, 0.293, 7.816], [2.572, 4.368, 8.035], [7.816, 2.422, 11.723], [0.056, 10.41, 9.062], [0.515, 6.173, 11.317], [7.466, 8.935, 10.392], [10.41, 6.859, 5.213], [5.367, 8.414, 11.987], [3.802, 6.824, 6.389], [7.907, 2.353, 10.107], [9.294, 2.764, 6.278], [8.022, 4.838, 9.675], [5.089, 1.95, 6.006], [6.441, 7.786, 10.946], [2.689, 3.974, 9.605], [7.906, 3.385, 8.879], [1.277, 2.626, 11.628], [3.947, 0.714, 7.908], [4.181, 0.375, 12.34], [9.305, 6.053, 7.429], [10.414, 1.201, 10.008], [6.349, 5.993, 7.384], [1.774, 5.198, 11.676], [4.836, 1.88, 12.098], [7.565, 9.588, 8.878], [6.233, 4.165, 5.448], [0.531, 7.663, 11.965], [6.339, 5.727, 5.778], [6.504, 0.295, 8.652], [4.958, 0.59, 9.203], [1.182, 9.086, 11.493], [2.498, 0.951, 5.762], [7.126, 8.416, 7.859], [6.422, 2.822, 6.315], [9.533, 4.225, 5.553], [9.649, 5.445, 11.8], [5.7, 7.109, 9.671], [3.776, 3.231, 11.934], [4.48, 9.712, 9.945], [5.906, 7.376, 8.089], [1.89, 2.819, 19.65], [8.786, 2.698, 19.656], [7.499, 3.551, 15.138], [8.758, 7.049, 23.359], [5.427, 8.162, 19.678], [1.754, 8.303, 21.774], [9.073, 6.479, 14.545], [1.757, 0.328, 21.969], [3.506, 9.715, 22.258], [5.256, 8.303, 21.776], [7.068, 5.472, 18.429], [0.01, 5.899, 23.782], [3.506, 3.092, 23.729], [8.757, 5.576, 21.972], [0.007, 8.339, 23.731], [5.255, 3.052, 21.773], [7.002, 3.091, 23.728], [7.006, 8.341, 23.734], [3.508, 0.652, 23.783], [5.306, 4.851, 15.259], [7.003, 6.898, 19.925], [1.281, 7.174, 14.559], [3.507, 4.464, 22.258], [0.007, 9.714, 22.26], [1.988, 1.543, 17.766], [1.856, 6.909, 18.372], [0.007, 3.09, 23.727], [7.006, 0.652, 23.787], [1.757, 3.054, 21.773], [6.966, 9.484, 20.122], [3.518, 4.125, 20.07], [3.507, 5.901, 23.785], [3.541, 9.102, 20.058], [8.756, 8.303, 21.776], [5.258, 0.328, 21.969], [0.193, 0.373, 17.835], [3.468, 1.558, 19.915], [5.256, 5.578, 21.969], [5.282, 9.394, 18.048], [7.006, 9.714, 22.263], [5.58, 4.112, 17.955], [1.758, 7.048, 23.356], [5.184, 2.848, 19.587], [0.017, 4.224, 20.116], [6.859, 0.35, 18.103], [8.756, 0.327, 21.973], [8.781, 1.162, 18.091], [5.257, 1.799, 23.356], [8.694, 3.905, 17.998], [8.756, 1.799, 23.358], [5.256, 7.049, 23.359], [7.005, 5.902, 23.783], [5.07, 1.484, 17.964], [1.612, 3.016, 16.311], [6.957, 1.682, 19.69], [0.007, 0.651, 23.783], [1.758, 1.8, 23.356], [8.917, 6.615, 18.356], [10.344, 9.525, 19.928], [1.564, 8.326, 19.741], [7.005, 4.465, 22.258], [0.146, 1.719, 19.585], [0.008, 4.464, 22.257], [0.742, 4.333, 14.989], [7.062, 4.185, 20.109], [3.479, 6.928, 16.157], [8.693, 8.175, 19.692], [1.759, 5.578, 21.966], [0.207, 5.654, 18.674], [3.503, 8.342, 23.728], [8.756, 3.053, 21.774], [5.518, 2.755, 15.511], [0.191, 5.998, 14.937], [7.363, 6.157, 16.499], [1.778, 9.572, 18.19], [0.112, 6.393, 16.629], [1.694, 8.104, 16.519], [1.494, 4.123, 17.936], [8.797, 7.691, 16.542], [4.201, 5.191, 16.853], [5.162, 6.818, 18.088], [8.606, 2.479, 16.393], [0.019, 7.008, 20.146], [3.546, 0.201, 18.362], [6.955, 1.319, 16.289], [3.545, 3.282, 16.173], [8.031, 9.013, 17.88], [7.128, 5.415, 14.711], [3.432, 9.417, 16.32], [6.523, 1.646, 12.187], [4.663, 8.21, 16.567], [5.838, 8.269, 15.477], [4.916, 2.213, 13.843], [0.002, 1.725, 16.205]]}, "structure_after_r2SCAN": {"cell_angstrom": [10.5, 10.5, 29.0], "elements": "Si O O O O O O O O O Si Si O Si O O O O O Si O O Si Si Si O O Si O O O O O Si Si Si Si O O O Si O Si O O Si O Si O O O O O O O Si Si O O Si O Si Si O O Si O O O O O Si Hf Hf O Hf Hf O O O Hf O Hf O O O O O O O O O O O Hf Hf O O O O O O O O O O O Hf O O O Hf O Hf Hf O Hf O O Hf O Hf Hf O O Hf O O Hf O O Hf Hf O Hf O O O Hf O Hf O O Hf V O O O Sc O Sc Sc O Sc O Sc O O O Sc O O V O O O", "tags": "0100100000001111101000011001101000111101010101101010101100100110000111101112121222122222222111221122211212211212121112121222111221112121111212211111111111111111111111", "positions_angstrom": [[1.001, 0.464, 6.21], [0.774, 9.272, 9.905], [0.733, 9.462, 5.584], [10.414, 1.648, 5.869], [2.716, 8.748, 11.662], [9.079, 9.995, 8.548], [3.467, 5.588, 7.423], [7.79, 6.24, 5.222], [2.524, 7.428, 5.597], [0.857, 7.606, 7.535], [3.625, 1.691, 6.674], [9.263, 5.832, 5.805], [9.213, 1.874, 12.275], [4.172, 9.408, 11.456], [9.901, 8.83, 16.362], [7.572, 4.033, 12.194], [7.284, 6.563, 11.647], [1.061, 4.887, 7.772], [0.666, 10.496, 12.192], [0.24, 6.236, 8.165], [2.949, 3.075, 7.161], [9.174, 3.035, 7.902], [0.988, 7.881, 5.933], [8.167, 5.25, 11.27], [2.398, 3.738, 11.195], [4.939, 6.402, 5.274], [7.831, 2.153, 5.844], [0.143, 1.445, 11.569], [0.232, 6.359, 9.746], [4.55, 7.909, 7.355], [4.861, 1.708, 10.29], [6.599, 3.22, 7.902], [0.977, 0.293, 7.816], [2.572, 4.368, 8.035], [7.756, 2.428, 11.73], [0.046, 10.426, 9.051], [0.517, 6.186, 11.317], [7.457, 8.943, 10.394], [10.41, 6.859, 5.213], [5.343, 8.361, 11.953], [3.802, 6.824, 6.389], [7.844, 2.357, 10.117], [9.294, 2.764, 6.278], [8.079, 4.822, 9.701], [5.089, 1.95, 6.006], [6.448, 7.772, 10.924], [2.672, 3.97, 9.6], [7.906, 3.385, 8.879], [1.233, 2.644, 11.63], [3.947, 0.714, 7.908], [4.114, 0.294, 12.23], [9.305, 6.053, 7.429], [10.383, 1.214, 10.001], [6.349, 5.993, 7.384], [1.779, 5.216, 11.665], [4.743, 1.818, 12.057], [7.565, 9.588, 8.878], [6.233, 4.165, 5.448], [0.471, 7.691, 11.927], [6.339, 5.727, 5.778], [6.504, 0.295, 8.652], [4.953, 0.552, 9.184], [1.157, 9.09, 11.46], [2.498, 0.951, 5.762], [7.126, 8.416, 7.859], [6.422, 2.822, 6.315], [9.533, 4.225, 5.553], [9.677, 5.429, 11.868], [5.707, 7.085, 9.663], [3.755, 3.221, 11.886], [4.484, 9.648, 9.883], [5.906, 7.376, 8.089], [1.388, 2.52, 19.367], [8.291, 2.404, 19.39], [7.019, 3.313, 15.037], [8.234, 6.727, 23.087], [4.912, 7.874, 19.406], [1.23, 7.982, 21.503], [8.534, 6.24, 14.32], [1.234, 0.007, 21.697], [2.983, 9.394, 21.986], [4.733, 7.982, 21.505], [6.588, 5.183, 18.14], [-0.514, 5.578, 23.51], [2.983, 2.771, 23.458], [8.233, 5.255, 21.701], [-0.517, 8.017, 23.459], [4.732, 2.731, 21.501], [6.479, 2.77, 23.457], [6.482, 8.02, 23.462], [2.984, 0.331, 23.511], [4.817, 4.614, 15.036], [6.481, 6.599, 19.63], [0.785, 6.816, 14.327], [2.983, 4.142, 21.986], [-0.517, 9.392, 21.989], [1.5, 1.264, 17.513], [1.346, 6.615, 18.074], [-0.516, 2.769, 23.456], [6.482, 0.33, 23.516], [1.234, 2.732, 21.501], [6.456, 9.179, 19.865], [2.999, 3.848, 19.79], [2.984, 5.58, 23.514], [3.029, 8.802, 19.799], [8.232, 7.982, 21.505], [4.735, 0.006, 21.697], [-0.298, 0.072, 17.588], [2.995, 1.276, 19.628], [4.732, 5.256, 21.698], [4.782, 9.142, 17.803], [6.483, 9.393, 21.991], [5.082, 3.842, 17.655], [1.235, 6.727, 23.085], [4.683, 2.578, 19.297], [-0.52, 3.925, 19.851], [6.38, 0.057, 17.84], [8.232, 0.006, 21.702], [8.302, 0.87, 17.871], [4.734, 1.478, 23.085], [8.194, 3.622, 17.748], [8.233, 1.478, 23.086], [4.733, 6.728, 23.087], [6.482, 5.581, 23.511], [4.563, 1.255, 17.604], [1.114, 2.712, 16.04], [6.426, 1.394, 19.405], [-0.516, 0.33, 23.512], [1.234, 1.479, 23.084], [8.411, 6.33, 18.094], [9.83, 9.219, 19.675], [1.057, 8.018, 19.462], [6.482, 4.143, 21.986], [-0.339, 1.419, 19.34], [-0.516, 4.143, 21.986], [0.126, 3.993, 14.764], [6.528, 3.885, 19.838], [3.005, 6.712, 15.819], [8.185, 7.876, 19.423], [1.236, 5.257, 21.694], [-0.313, 5.359, 18.389], [2.979, 8.021, 23.456], [8.232, 2.732, 21.502], [5.064, 2.509, 15.507], [-0.359, 5.676, 14.655], [6.84, 5.923, 16.25], [1.28, 9.298, 17.956], [-0.43, 6.067, 16.354], [1.198, 7.818, 16.224], [0.922, 3.805, 17.662], [8.286, 7.398, 16.264], [3.678, 4.981, 16.563], [4.612, 6.576, 17.798], [8.158, 2.165, 16.135], [-0.487, 6.704, 19.873], [3.044, -0.079, 18.067], [6.527, 1.013, 16.064], [3.019, 3.077, 15.956], [7.534, 8.74, 17.622], [6.628, 5.111, 14.452], [2.917, 9.187, 16.093], [6.44, 1.718, 12.242], [4.165, 7.978, 16.307], [5.363, 8.096, 15.253], [4.628, 2.006, 13.794], [-0.475, 1.378, 15.954]]}, "run_times": ["melt and quench of 2 cells with the learned potential PET-MAD, 64 runs (166 atoms): 2,687 to 6,491 s each on 4 vCPUs (AMD EPYC, Intel Xeon).", "r²SCAN relaxation, 128 runs (166 atoms): 112 to 1,077 s each on 16 vCPUs (AMD EPYC, Intel Xeon).", "HSE06 single point, 4 runs (166 atoms): 555 to 1,062 s each on 16 vCPUs (AMD EPYC, Intel Xeon)."]}